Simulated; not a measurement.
{"formula": "LaYO2(O2)", "space_group": "Cm", "property": "surface energy and band edges", "of": {"face": "(0 0 1)", "terminations": ["O, with Y at 0.48 Å beneath it as cut", "O, with La at 0.68 Å beneath it as cut"]}, "method": {"name": "r²SCAN on a slab", "program": "dft"}, "notes": ["The cut breaks 7.5 La–O (2.48 Å) and 7.5 Y–O (2.27 Å) bonds per nm², for the two new faces together.", "The slab's two sides differ, so its energy and stress are their means, and any pair of numbers is in the order of the terminations.", "The slab is bare and stoichiometric. A learned potential (PET-OMat) chose its cut.", "The remaining notes are on the crystal's structure and ground state.", "The gap in r²SCAN is typically 20 to 30% too narrow, by our tests."], "caution": "Some of these results are doubtful; see the notes after them.", "values": {"mean_surface_energy_J_per_m2": null, "ionisation_energy_eV": null, "electron_affinity_eV": null}, "structure": {"cell": {"a": 6.66, "b": 3.981, "c": 6.462, "beta": 98.01}, "sites": [["La", "2a", 0, 0, 0], ["Y", "2a", 0.398, 0, 0.4614], ["O", "2a", 0.0522, 0, 0.387], ["O", "2a", 0.3546, 0, 0.1062], ["O", "2a", 0.624, 0, 0.7869], ["O", "2a", 0.7826, 0, 0.6462]], "relaxed_in": "r²SCAN", "starting_structure": "a calculated one from the Alexandria database", "slab": {"atoms": 18, "thickness_A": 19.2, "surface_cell": {"a": 3.88, "b": 3.88, "gamma": 61.7}}}, "ground_state": {"method": "r²SCAN", "program": "dft", "energy_above_hull_meV_per_atom": 28, "magnetic_order": "none"}, "notes_on_the_results": {"notes": ["As cut, the slab has an electric field inside, from a polar cut or from charge that passes between its sides, and it wasn't relaxed. Another termination of this face needn't have one. Such a field tilts a slab's levels, and makes its energy depend on its thickness. So its figures are unreliable, and none is given as a value."], "on_the_method": {"known_error": "None applies, since it gives no value."}}, "run_times": {"this_property": ["The learned potential PET-OMat, first guess at the structure, which DFT may not use (6 atoms): 12 s on 4 vCPUs (Intel Xeon).", "The learned potential PET-OMat, screening and relaxations of candidate slabs, 6 runs (at most 128 atoms): from 28 s (1 face) to 2.3 min (12 faces) on 16 vCPUs, summing to 7.4 min.", "r²SCAN single point, 13 runs: from 22 s (42 atoms, 18 k-points, cell with vacuum) to 11 min (84 atoms, 63 k-points, cell with vacuum) on 16 vCPUs, summing to 46 min.", "r²SCAN single point, 9 runs: from 5 s (6 atoms, 144 k-points) to 93 s (36 atoms, 16 k-points, cell with vacuum) on 4 vCPUs, summing to 3.9 min.", "r²SCAN relaxation in a fixed cell (36 atoms, 9 k-points, cell with vacuum, 6 steps): 2.4 min on 4 vCPUs (Intel Xeon Platinum 8375C).", "r²SCAN relaxation in a fixed cell (54 atoms, 9 k-points, cell with vacuum, 6 steps): 40 s on 16 vCPUs (AMD EPYC).", "r²SCAN single point with band energies (54 atoms, 16 k-points, bands at 20 k-points, cell with vacuum): 83 s on 16 vCPUs (AMD EPYC).", "r²SCAN single point with band energies, 2 runs (6 atoms, bands at 1 k-point): 6 s (64 k-points) and 11 s (108 k-points) on 4 vCPUs (AMD EPYC).", "HSE06 single point with band energies (6 atoms, 64 k-points, bands at 7 k-points): 17 s on 16 vCPUs (AMD EPYC).", "HSE06 single point (36 atoms, 4 k-points, cell with vacuum): 7.2 min on 16 vCPUs (AMD EPYC).", "Together these used 17 vCPU-hours.", "These runs were for 8 cuts of its faces together."]}}